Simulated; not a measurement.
{"formula": "Mg2Ir3Sn2", "space_group": "R-3m", "property": "relaxed structure and formation energy", "method": {"name": "r²SCAN", "program": "our DFT code", "known_error": "On alloys and other crystals with few anions or none in our tests, it missed measured formation enthalpies by 0.05 eV per atom and volumes by 1.5% on average. Its competing phases and elements may have used any of our builds. Put on one zero, their energies agreed within 0.13 meV per atom in nine of ten, but about one magnetic run in fifty ended in another state."}, "notes": ["A learned potential took the relaxation's first steps, and DFT finished it. No distortion of lower symmetry was looked for, except any that an order of spins or orbitals brings, so the crystal may be unstable against one.", "The values with spin–orbit coupling rest on a further run, with no atom moved. All the others leave it out. In our tests on six compounds, our DFT code and VASP differed by 0.01 eV per atom on average in the coupling's effect on the formation energy.", "The hull is built from a list of measured and predicted phases of these elements, in the same method. Most of those were relaxed by a learned potential and then loosely by DFT, which in a few left the potential's cell as it was.", "In our tests the cohesive energies of 22 transition metals missed by 0.4 eV per atom on average, and a compound carries its elements' errors in proportion.", "The states at the Fermi level are averaged over about 0.1 eV.", "A label such as Ir1 counts that element's sites, in the structure's order.", "The formation energy is relative to hcp Mg, fcc Ir and grey Sn.", "Our list of phases has no other structure of this formula, so none was compared.", "r²SCAN puts grey tin, the reference for Sn, about 0.1 eV per atom too far below white tin, the metal (against the real difference in Mehl et al., arXiv:2010.07168). So a metal's formation energy can be about 0.1 eV too high for each Sn atom, as our fit to measured intermetallics also finds, with a wide scatter. That changes its energy above the hull only where elemental Sn is a competing phase."], "structure": {"cell": {"a": 4.511, "c": 21.096}, "sites": [["Mg", "6c", 0, 0, 0.1317], ["Ir", "3a", 0, 0, 0], ["Ir", "6c", 0, 0, 0.2606], ["Sn", "6c", 0, 0, 0.3913]], "relaxed_in": "r²SCAN", "before_relaxation": {"source": "a calculated one from the Alexandria database", "space_group": "R-3m", "cell": {"a": 4.552, "c": 21.218}, "sites": [["Mg", "6c", 0, 0, 0.1321], ["Ir", "3a", 0, 0, 0], ["Ir", "6c", 0, 0, 0.2605], ["Sn", "6c", 0, 0, 0.3917]]}}, "values": {"formation_energy_eV_per_atom": -0.356, "energy_above_hull_meV_per_atom": 47, "cohesive_energy_eV_per_atom": 4.83, "band_gap_eV": 0.0, "states_at_fermi_level_per_eV_per_atom": 0.49, "unenhanced_sommerfeld_coefficient_mJ_per_K2_per_mol_of_atoms": 1.16, "density_g_per_cm3": 11.56, "volume_Å3_per_atom": 17.71, "magnetic_order": "none", "formation_energy_with_spin_orbit_eV_per_atom": -0.332, "band_gap_with_spin_orbit_eV": 0.0, "states_at_fermi_level_with_spin_orbit_per_eV_per_atom": 0.5, "dimensions_of_bonding": 3, "is_polar": false, "nearest_neighbours_Å": {"Ir–Sn": 2.62, "Mg–Ir": 2.72}, "neighbours": {"Mg": "5 Ir (1 at 2.72, 1 at 2.78 and 3 at 2.89 Å), 3 Mg at 2.99 Å and 3 Sn at 3.03 Å", "Ir1": "2 Mg at 2.78 Å, 6 Sn at 2.88 Å and 6 Ir at 3.02 Å", "Ir2": "4 Sn (3 at 2.62 and 1 at 2.76 Å), 4 Mg (1 at 2.72 and 3 at 2.89 Å) and 3 Ir at 3.02 Å", "Sn": "7 Ir (3 at 2.62, 1 at 2.76 and 3 at 2.88 Å) and 3 Mg at 3.03 Å"}, "shortest_distances_of_other_pairs_Å": {"Sn–Sn": 3.57}, "lowest_mixture_of_other_formulas": [{"formula": "Mg2Ir3Sn", "space_group": "P-3m1", "share_of_atoms": 0.643, "formation_energy_eV_per_atom": -0.427, "structure_is_by_analogy": true}, {"formula": "IrSn2", "space_group": "Fm-3m", "share_of_atoms": 0.214, "formation_energy_eV_per_atom": -0.298, "structure_is_from": "the Materials Project"}, {"formula": "Mg2IrSn", "space_group": "P6_3/mmc", "share_of_atoms": 0.143, "formation_energy_eV_per_atom": -0.452, "structure_is_from": "OQMD"}], "energy_above_that_mixture_meV_per_atom": 47}, "notes_on_the_results": {"notes": ["The relaxed crystal is itself among the listed phases, one from Alexandria.", "No lower state came from starting with parallel or opposed spins."]}, "run_times": {"relaxation_and_ground_state": ["The learned potential PET-MAD, first guess at the structure, which DFT may not use (7 atoms): 13 s on 4 vCPUs (Intel Xeon).", "Our DFT code, r²SCAN single point, 7 runs: from 7 s (7 atoms, 256 k-points, light settings) to 17 s (14 atoms, 128 k-points, spin-polarised, light settings) on 4 vCPUs (AMD EPYC), summing to 81 s.", "Our DFT code, r²SCAN single point, 2 runs (14 atoms, 128 k-points, spin-polarised, light settings): 11 to 13 s each on 16 vCPUs (AMD EPYC).", "Our DFT code, r²SCAN relaxation (7 atoms, 320 k-points, 6 steps): 18 s on 4 vCPUs (AMD EPYC).", "Our DFT code, r²SCAN relaxation (7 atoms, 864 k-points, 5 steps): 11 s on 16 vCPUs (AMD EPYC).", "Our DFT code, r²SCAN single point with band energies (7 atoms, 392 k-points, bands at 213 k-points): 23 s on 4 vCPUs (AMD EPYC).", "Our DFT code, r²SCAN single point with density of states (7 atoms, 196 k-points, 1,568-point k-mesh for the density of states): 13 s on 4 vCPUs (AMD EPYC).", "Our DFT code, r²SCAN+SOC single point with density of states (7 atoms, 196 k-points, 1,568-point k-mesh for the density of states): 18 s on 16 vCPUs (AMD EPYC).", "Together these used 24 vCPU-minutes."]}}